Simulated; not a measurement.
{"formula": "ScTaAl4", "space_group": "F-43m", "property": "relaxed structure and formation energy", "method": {"name": "r²SCAN", "program": "dft", "known_error": "On alloys and other crystals with few anions or none in our tests, it missed measured formation enthalpies by 0.05 eV per atom and volumes by 1.5% on average. Its competing phases and elements may have used any of our builds. Put on one zero, their energies agreed within 0.13 meV per atom in nine of ten, but about one magnetic run in fifty ended in another state."}, "notes": ["A learned potential took the relaxation's first steps, and DFT finished it. No distortion of lower symmetry was looked for, except any that an order of spins or orbitals brings, so the crystal may be unstable against one.", "The hull is built from a list of measured and predicted phases of these elements, in the same method. Most of those were relaxed by a learned potential and then loosely by DFT, which in a few left the potential's cell as it was.", "In our tests the cohesive energies of 22 transition metals missed by 0.4 eV per atom on average, and a compound carries its elements' errors in proportion.", "The states at the Fermi level are averaged over about 0.1 eV.", "The formation energy is relative to hcp Sc (ferromagnetic in r²SCAN, unlike the real metal; the moments lower that metal by about 40 meV per Sc atom), bcc Ta and fcc Al.", "Our list of phases has no other structure of this formula, so none was compared."], "values": {"formation_energy_eV_per_atom": -0.399, "energy_above_hull_meV_per_atom": 44, "cohesive_energy_eV_per_atom": 4.79, "band_gap_eV": 0.0, "states_at_fermi_level_per_eV_per_atom": 0.1, "unenhanced_sommerfeld_coefficient_mJ_per_K2_per_mol_of_atoms": 0.24, "density_g_per_cm3": 5.58, "volume_Å3_per_atom": 16.55, "magnetic_order": "none", "formation_energy_with_spin_orbit_eV_per_atom": -0.398, "band_gap_with_spin_orbit_eV": 0.0, "states_at_fermi_level_with_spin_orbit_per_eV_per_atom": null, "dimensions_of_bonding": 3, "is_polar": false, "nearest_neighbours_Å": {"Al–Al": 2.59, "Sc–Al": 3.05, "Ta–Al": 3.05}, "neighbours": {"Sc": "12 Al at 3.05 Å and 4 Ta at 3.18 Å", "Ta": "12 Al at 3.05 Å and 4 Sc at 3.18 Å", "Al": "6 Al (3 at 2.59 and 3 at 2.61 Å), 3 Ta at 3.05 Å and 3 Sc at 3.05 Å [icosahedron]"}, "lowest_mixture_of_other_formulas": [{"formula": "ScAl2", "space_group": "Fd-3m", "share_of_atoms": 0.5, "formation_energy_eV_per_atom": -0.53, "structure_is_from": "the Materials Project"}, {"formula": "TaAl3", "space_group": "I4/mmm", "share_of_atoms": 0.4, "formation_energy_eV_per_atom": -0.369, "structure_is_from": "the Materials Project"}, {"formula": "Ta2Al", "space_group": "P4_2/mnm", "share_of_atoms": 0.1, "formation_energy_eV_per_atom": -0.302, "structure_is_from": "the Materials Project"}], "energy_above_that_mixture_meV_per_atom": 44}, "structure": {"cell": {"a": 7.35}, "sites": [["Sc", "4a", 0, 0, 0], ["Ta", "4c", 0.25, 0.25, 0.25], ["Al", "16e", 0.6246, 0.6246, 0.6246]], "relaxed_in": "r²SCAN", "before_relaxation": {"source": "a calculated one from the Alexandria database", "space_group": "F-43m", "cell": {"a": 7.381}, "sites": [["Sc", "4a", 0, 0, 0], ["Ta", "4c", 0.25, 0.25, 0.25], ["Al", "16e", 0.6247, 0.6247, 0.6247]]}}, "notes_on_the_results": {"notes": ["The values with spin–orbit coupling rest on a further run, with no atom moved. All the others leave it out. The states vary steeply with energy near the Fermi level, so their average can be far from the density at that level itself.", "No lower state came from starting with parallel or opposed spins.", "It has no gap, as the valence and conduction bands overlap, by at least 0.46 eV.", "With spin–orbit coupling it has no gap, as the valence and conduction bands overlap by at least 0.51 eV. Without it there is none, as they overlap by at least 0.46 eV. The two overlaps come from different k-points, so a change in them needn't all be the coupling's."]}, "run_times": {"relaxation_and_ground_state": ["The learned potential PET-MAD, first guess at the structure, which DFT may not use (6 atoms): 11 s on 4 vCPUs (Intel Xeon).", "r²SCAN single point, 10 runs: from 3 s (6 atoms, 8×8×8 k-mesh, light settings) to 18 s (12 atoms, 256 k-points, spin-polarised, light settings) on 4 vCPUs (AMD EPYC), summing to 63 s.", "r²SCAN relaxation (6 atoms, 7×7×7 k-mesh, 5 steps): 7 s on 4 vCPUs (AMD EPYC).", "r²SCAN single point with band energies, 3 runs (6 atoms, 432 k-points): from 5 s (bands at 5 k-points) to 15 s (bands at 256 k-points) on 4 vCPUs (AMD EPYC), summing to 27 s.", "r²SCAN single point with density of states (6 atoms, 6×6×6 k-mesh, 12×12×12 k-mesh for the density of states): 9 s on 4 vCPUs (AMD EPYC).", "r²SCAN+SOC single point with density of states (6 atoms, 6×6×6 k-mesh, 12×12×12 k-mesh for the density of states): 6 s on 16 vCPUs (AMD EPYC).", "r²SCAN+SOC single point with band energies (6 atoms, 6×6×6 k-mesh, bands at 7 k-points): 7 s on 4 vCPUs (AMD EPYC).", "Together these used 9.9 vCPU-minutes."]}}